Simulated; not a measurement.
{"formula": "Mg2SnO4", "space_group": "P4_122", "property": "core-level binding energy in X-ray photoemission", "of": {"line": "O 1s"}, "method": {"name": "HSE06 without the valence electrons' spin–orbit coupling, with a core electron taken out of one atom in a supercell of 56 atoms, and the valence electrons relaxed (ΔSCF)", "program": "dft", "known_error": "In our tests without moments, this calculation in HSE06 missed 25 measured lines of B to Ti by 0.45 eV on average, mostly on the low side."}, "notes": ["The hole leaves the supercell charged. The DFT code adds 0.74 eV for its periodic images, with the electrons' permittivity of 3.3 that it gives in r²SCAN.", "Counted from the valence band's top, an energy tells as much of that top as of the atom's charge, and a spectrum that is counted from the Fermi level would lie higher.", "The sites of O are numbered as the structure lists them, and a value without a site is the mean over its atoms.", "The energies are the calculation's own, with no measured line to set their scale. In the supercell, the DFT code's search for a lower state of the electrons was off. Satellites, vibrations and surfaces are left out.", "The remaining notes are on the crystal's structure and ground state.", "The gap in r²SCAN is typically 20 to 30% too narrow, by our tests."], "values": {"binding_energy_from_the_valence_band_top_eV": 526.47, "binding_energy_from_the_valence_band_top_by_site_eV": {"O1": 526.25, "O2": 526.69}, "counted_from": "the valence band's top"}, "structure": {"cell": {"a": 6.113, "c": 8.635}, "sites": [["Mg", "4a", 0, 0.2326, 0], ["Mg", "4c", 0.251, 0.251, 0.375], ["Sn", "4b", 0.5, 0.2343, 0], ["O", "8d", 0.0132, 0.2532, 0.7578], ["O", "8d", 0.2552, 0.4782, 0.9905]], "relaxed_in": "r²SCAN", "starting_structure": "a calculated one from the Alexandria database"}, "ground_state": {"method": "r²SCAN", "program": "dft", "energy_above_hull_meV_per_atom": 0, "magnetic_order": "none"}, "notes_on_the_results": {"notes": ["The same calculation in plain r²SCAN gives a mean of 527.92 eV. Part of that difference is the core's own, and alike in all of the element's crystals."]}, "run_times": {"this_property": ["HSE06 single point (28 atoms, 18 k-points): 24 s on 16 vCPUs (AMD EPYC).", "r²SCAN DFPT permittivity and Born charges with their ground state (28 atoms, 36 k-points, further k-points of its own for the field's response): 17 s on 16 vCPUs (AMD EPYC).", "pydefect, image-charge correction: 3 s on 4 vCPUs (AMD EPYC).", "HSE06 ΔSCF core-level binding energy from a ground state and a spin-polarised core-hole run, 2 runs (56 atoms, 9 k-points): 26 to 29 min each on 16 vCPUs (AMD EPYC).", "r²SCAN single point (28 atoms, 18 k-points): 14 s on 4 vCPUs (AMD EPYC).", "r²SCAN ΔSCF core-level binding energy from a ground state and a spin-polarised core-hole run, 2 runs (56 atoms, 9 k-points): 61 to 62 s each on 16 vCPUs (AMD EPYC).", "Together these used 16 vCPU-hours."]}}